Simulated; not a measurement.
{"formula": "MnAl2Se3S", "space_group": "P1", "property": "electric field gradients and quadrupole couplings", "method": {"name": "r²SCAN", "program": "dft", "known_error": "In our tests on 74 crystals, none a known magnet or with a U, 83 quadrupole couplings lay typically 10% from the measured ones, but small ones can be far off, and in four salts with nearly degenerate d orbitals Fe's Mössbauer splittings were mostly 1.6 to 3 times too large."}, "notes": ["The gradients are for atoms at rest. Vzz is the tensor's principal value of largest size. A coupling is the size of eQVzz/h, for the isotope's tabulated quadrupole moment Q (Stone, IAEA, INDC(NDS)-0833, 2021). A site's number counts its element's sites in the structure's order.", "The gradients are those of the magnetic state, whose order, uneven filling of the orbitals or slight distortion can give a site a gradient or an asymmetry that the structure's symmetry forbids. Where it makes a site's atoms differ, the largest is given. An NQR line leaves out the hyperfine field of that order, which would split it.", "The remaining notes are on the crystal's structure and ground state.", "r²SCAN can choose the wrong magnetic order, or give one to a crystal that really has none."], "caution": "Some of these results are doubtful; see the notes after them.", "structure": {"cell": {"a": 5.628, "b": 5.679, "c": 6.631, "alpha": 115.28, "beta": 114.29, "gamma": 90.54}, "sites": [["Mn", "1a", 0, 0, 0], ["Al", "1a", 0.2418, 0.7312, 0.4868], ["Al", "1a", 0.4846, 0.4861, 0.9951], ["Se", "1a", 0.1123, 0.5899, 0.7261], ["Se", "1a", 0.6003, 0.1188, 0.7272], ["Se", "1a", 0.8598, 0.8613, 0.2601], ["S", "1a", 0.3692, 0.389, 0.2463]], "relaxed_in": "r²SCAN", "starting_structure": "a calculated one from the Open Quantum Materials Database"}, "values": {"sites": {"Mn": {"Vzz_1e21_V_per_m2": 1.89, "asymmetry": 0.69, "isotope": "55Mn", "quadrupole_coupling_size_MHz": 15.1, "highest_NQR_line_MHz": 4.21}, "Al1": {"Vzz_1e21_V_per_m2": -0.26, "asymmetry": 0.88, "Vzz_axis": "towards a neighbouring S", "isotope": "27Al", "quadrupole_coupling_size_MHz": 0.918, "highest_NQR_line_MHz": 0.248}, "Al2": {"Vzz_1e21_V_per_m2": -0.26, "asymmetry": 0.48, "Vzz_axis": "at 18° to its shortest bond (to S)", "isotope": "27Al", "quadrupole_coupling_size_MHz": 0.932, "highest_NQR_line_MHz": 0.268}, "Se1": {"Vzz_1e21_V_per_m2": -13.8, "asymmetry": 0.68}, "Se2": {"Vzz_1e21_V_per_m2": -14.5, "asymmetry": 0.67}, "Se3": {"Vzz_1e21_V_per_m2": -14.9, "asymmetry": 0.61}, "S": {"Vzz_1e21_V_per_m2": -7.17, "asymmetry": 0.59, "isotope": "33S", "quadrupole_coupling_size_MHz": 12.0, "highest_NQR_line_MHz": 6.36}}}, "ground_state": {"method": "r²SCAN", "program": "dft", "energy_above_hull_meV_per_atom": 3, "magnetic_order": "antiferromagnetic"}, "notes_on_the_results": {"notes": ["By Löwdin's projections, Al1's p orbital along the axis of Vzz holds 0.55 electrons, and the two across it 0.56 each on average; Al2's p orbital along the axis of Vzz holds 0.53 electrons, and the two across it 0.55 each on average. These counts move charge from anions to cations, so they compare only between sites with like neighbours, and to about 0.03 electron. In our tests an imbalance of under 0.2 electron followed the gradient poorly.", "Where the asymmetry is near 1, Vzz's sign and axis say little.", "The remaining notes are on the crystal's structure and ground state.", "Without a U, the gap in r²SCAN of a compound with moments on an open d shell can be several times too narrow."]}, "run_times": {"this_property": ["r²SCAN single point with electric field gradients (14 atoms, 140 k-points, spin-polarised): 37 s on 16 vCPUs (AMD EPYC).", "r²SCAN single point (14 atoms, 140 k-points, spin-polarised): 63 s on 16 vCPUs (AMD EPYC).", "Together these used 27 vCPU-minutes."]}}